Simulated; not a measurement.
{"formula": "BaClF", "space_group": "P4/nmm", "property": "sound speeds, the Debye temperature, and rough estimates of the thermal conductivity", "method": {"name": "Christoffel's equation for sound, starting from the crystal as relaxed in revPBE+D3", "program": "dft", "run_in": "revPBE+D3", "by_quantity": ["Debye temperature, longitudinal speed of sound, transverse speed of sound: revPBE+D3, from the elastic constants"], "in_general": "The elastic constants, from strained cells in the ground state's own method, give the speeds and the Debye temperature. Cahill's model gives the conductivity of a glass, and Slack's formula a rough one for the crystal, with no scattering calculated and the anharmonicity guessed from Poisson's ratio. In our test on 51 measured crystals, with r²SCAN's elastic constants, Slack's was typically off by a factor of 2.6, either way. The ground state's own program gives the stresses. Our own scripts fit the elastic constants to them, and apply the published formulas."}, "structure": {"origin_choice": 2, "cell": {"a": 4.407, "c": 7.303}, "sites": [["Ba", "2c", 0.25, 0.25, 0.2064], ["Cl", "2c", 0.25, 0.25, 0.6442], ["F", "2a", 0.75, 0.25, 0]], "relaxed_in": "revPBE+D3", "starting_structure": "a measured one from the Crystallography Open Database"}, "values": {"longitudinal_sound_speed_of_a_polycrystal_in_km/s": 3.83, "shear_sound_speed_of_a_polycrystal_in_km/s": 2.04, "Debye_mean_of_the_sound_speeds_in_km/s": 2.28, "highest_sound_speed_in_any_direction_in_km/s": 3.87, "lowest_sound_speed_in_any_direction_in_km/s": 1.91, "acoustic_impedance_of_a_polycrystal_in_MRayl": 17.2, "Debye_temperature_from_the_elastic_constants_in_K": 236, "least_lattice_thermal_conductivity_at_300_K_by_Cahill's_model_in_W/(m_K)": 0.51, "lattice_thermal_conductivity_at_300_K_by_Slack's_formula_in_W/(m_K)": 2.4}, "notes_on_the_results": {"notes": ["Sound, from the elastic constants by the DFT code's revPBE+D3: in a polycrystal 3.83 km/s lengthwise and 2.04 in shear, from a bulk modulus of 41.0 GPa, a shear modulus of 18.7 GPa and a density of 4.49 g/cm³. Its acoustic impedance is 17.2 MRayl.", "The three waves' speeds in km/s are 3.85, 2.21 and 2.00 along a; 3.73, 2.00 and 2.00 along c. Over all directions they range from 1.91 to 3.87.", "Debye temperature: 236 K, from a mean speed of 2.28 km/s, which is over the single crystal's directions and weights the slowest waves most.", "Cahill's model gives 0.51 W/(m K) at 300 K for the conductivity that its lattice would have as a glass, which is roughly the least that it could have.", "Slack's formula gives 2.4 W/(m K) at 300 K, for 6 atoms in the primitive cell and a Grüneisen parameter of 1.79, which is only guessed from Poisson's ratio, 0.30. No scattering of phonons was calculated."]}, "run_times": {"this_calculation": ["revPBE+D3 relaxation in a fixed cell for the elastic constants, 5 runs (6 atoms, 128 k-points): from 3 s (1 step) to 19 s (4 steps) on 4 vCPUs (Intel Xeon), summing to 69 s."]}}